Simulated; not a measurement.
{"formula": "AgO", "space_group": "P2_1/c", "property": "spin–orbit splittings at the band edges", "method": {"name": "r²SCAN with spin–orbit coupling", "program": "dft", "known_error": "In our tests on 11 semiconductors with no atom heavier than tellurium, r²SCAN's split-off energies were typically 5% under the measured ones (in Carrier and Wei, arXiv:cond-mat/0403409), while its gaps are usually too narrow, and its spin splittings have had only one test against measurement (Sakano et al., arXiv:1205.3005)."}, "notes": ["The bands, and so the gap, were made self-consistent with spin–orbit coupling, with no atom moved.", "The crystal has an inversion, which with time reversal keeps every level twofold, so no band's spins are split.", "Coordinates of k are in the reciprocal axes of the conventional cell."], "caution": "The crystal's structure or ground state is in some doubt; see the notes after the results.", "values": {"r²SCAN_gap_without_the_coupling_eV": 0.16, "r²SCAN_gap_with_the_coupling_eV": 0.16, "valence_top_at": "Γ", "conduction_bottom_at": "near k = (0.27, 0.15, −0.35)", "valence_spin_splitting_meV": 0, "valence_spin_splitting_coefficient_α_eV_Å": 0, "conduction_spin_splitting_meV": 0, "conduction_spin_splitting_coefficient_α_eV_Å": 0}, "measured": ["The measured band gap is 1.1 eV, the upper end of 1.0–1.1 eV, at an unstated temperature, taken here to be of the form with space group P2_1/c (quoted by Włodarska et al., Physica Status Solidi (RRL) - Rapid Research Letters, 2015).", "A measured gap includes the effects of vibrations and of spin–orbit coupling, which usually narrow it, and an optical one is lower again by the exciton's binding. Where the gap is indirect, a value that isn't said to be direct or indirect may be the lowest direct gap.", "Measured: band gap 1.1 eV (upper end of a quoted experimental range).", "Measured: band gap 1.0 eV (lower end of a quoted experimental range)."], "structure": {"cell": {"a": 5.797, "b": 3.529, "c": 5.535, "beta": 107.12}, "sites": [["Ag", "2a", 0, 0, 0], ["Ag", "2d", 0.5, 0, 0.5], ["O", "4e", 0.2068, 0.1685, 0.7803]], "relaxed_in": "r²SCAN", "starting_structure": "a measured one from the Crystallography Open Database"}, "ground_state": {"method": "r²SCAN", "program": "dft", "energy_above_hull_meV_per_atom": 0, "magnetic_order": "none"}, "notes_on_the_results": {"notes": ["Without the coupling, neither edge is a threefold level that lies clear of the other bands, so no split-off energy is given.", "The remaining notes are on the crystal's structure and ground state.", "In r²SCAN, a gap as narrow as this crystal's is often half the real one, or less.", "It then compares better with a calculated least direct gap than with an indirect one."]}, "run_times": {"this_property": ["r²SCAN+SOC single point with band energies (8 atoms, 128 k-points, with a search for the band edges): 2.9 min on 16 vCPUs (AMD EPYC)."]}}